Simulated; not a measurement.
{"formula": "NaVCl4", "space_group": "C2/c", "property": "electric field gradients and quadrupole couplings", "method": {"name": "r²SCAN+U+rVV10 (U = 1 eV on V)", "program": "dft", "known_error": "In our tests on 74 crystals, none a known magnet or with a U, 83 quadrupole couplings lay typically 10% from the measured ones, but small ones can be far off, and in four salts with nearly degenerate d orbitals Fe's Mössbauer splittings were mostly 1.6 to 3 times too large."}, "notes": ["The gradients are for atoms at rest. Vzz is the tensor's principal value of largest size. A coupling is the size of eQVzz/h, for the isotope's tabulated quadrupole moment Q (Stone, IAEA, INDC(NDS)-0833, 2021). A site's number counts its element's sites in the structure's order.", "The gradients are those of the magnetic state, whose order, uneven filling of the orbitals or slight distortion can give a site a gradient or an asymmetry that the structure's symmetry forbids. Where it makes a site's atoms differ, the largest is given. An NQR line leaves out the hyperfine field of that order, which would split it.", "The remaining notes are on the crystal's structure and ground state.", "In our tests on five chlorides and bromides, the gap in r²SCAN with a U was up to 1.5 eV too narrow.", "r²SCAN+U+rVV10 can choose the wrong magnetic order, or give one to a crystal that really has none."], "caution": "Some of these results are doubtful; see the notes after them.", "values": {"sites": {"Na": {"Vzz_1e21_V_per_m2": -0.48, "asymmetry": 0.88, "isotope": "23Na", "quadrupole_coupling_size_MHz": 1.2, "highest_NQR_line_MHz": 0.675}, "V": {"Vzz_1e21_V_per_m2": -8.13, "asymmetry": 0.01, "isotope": "51V", "quadrupole_coupling_size_MHz": 10.2, "highest_NQR_line_MHz": 2.19}, "Cl1": {"Vzz_1e21_V_per_m2": -7.75, "asymmetry": 0.64, "Vzz_axis": "at 89° to its shortest bond (to V)", "isotope": "35Cl", "quadrupole_coupling_size_MHz": 15.3, "highest_NQR_line_MHz": 8.17}, "Cl2": {"Vzz_1e21_V_per_m2": 10.6, "asymmetry": 0.14, "Vzz_axis": "towards a neighbouring V", "isotope": "35Cl", "quadrupole_coupling_size_MHz": 20.9, "highest_NQR_line_MHz": 10.5}}}, "structure": {"cell": {"a": 7.083, "b": 15.053, "c": 6.222, "beta": 120.71}, "sites": [["Na", "4e", 0, 0.1995, 0.25], ["V", "4e", 0, 0.9385, 0.25], ["Cl", "8f", 0.2182, 0.0531, 0.2075], ["Cl", "8f", 0.2359, 0.1685, 0.7491]], "relaxed_in": "r²SCAN+U+rVV10 (U = 1 eV on V)", "starting_structure": "a calculated one from the Alexandria database"}, "ground_state": {"method": "r²SCAN+U+rVV10", "program": "dft", "energy_above_hull_meV_per_atom": 32, "magnetic_order": "ferromagnetic", "kind_of_order_is_decided_in_this_method": false}, "notes_on_the_results": {"notes": ["By Löwdin's projections, Cl1's p orbital along the axis of Vzz holds 1.91 electrons, and the two across it 1.78 each on average; Cl2's p orbital along the axis of Vzz holds 1.74 electrons, and the two across it 1.92 each on average. These counts move charge from anions to cations, so they compare only between sites with like neighbours, and to about 0.03 electron. In our tests an imbalance of under 0.2 electron followed the gradient poorly.", "Where the asymmetry is near 1, Vzz's sign and axis say little.", "The remaining notes are on the crystal's structure and ground state.", "The magnetic order is undecided, since the lowest states are too close to rank with confidence.", "The gap depends on the order: in r²SCAN+U+rVV10 and on the same k-points, another state, with opposed spins and no net moment, has a gap that is 0.14 eV wider.", "The electrons with a U may settle in several states, and this is the lowest that a search found in this cell."]}, "run_times": {"this_property": ["r²SCAN+U+rVV10 single point with electric field gradients (12 atoms, 192 k-points, spin-polarised): 35 s on 16 vCPUs (Intel Xeon).", "r²SCAN+U+rVV10 single point (12 atoms, 192 k-points, spin-polarised): 66 s on 16 vCPUs (Intel Xeon).", "Together these used 27 vCPU-minutes."]}}